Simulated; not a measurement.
{"formula": "K2PtF8", "space_group": "C2/m", "property": "orbital make-up of the electronic states", "method": {"name": "r²SCAN, with Löwdin's projections of the states", "program": "our DFT code", "known_error": "In our tests on 61 crystals, our DFT code and VASP agreed within 0.05 eV on a centre and 1 point on a share nine times in ten, but another choice of orbitals often changes a share by 10 to 60% of itself, and typically moves a centre by 0.1 eV, or by 0.3 for an early metal's d and 0.7 for a metal's p."}, "notes": ["Our DFT code projects the states on free atoms' orbitals, made orthogonal by Löwdin's method, and our own script averages over energy, so counts and shares are approximate.", "A shell's centre is the mean energy of the middle 80% of its filled states, over all its element's atoms, and its marks are the means around their 10% and 90% points. Its count includes its share of the bonds, so a formally empty shell has one too.", "What a shell has below the lowest energy that is counted, as in the 2s bands of N, O and F, is left out, so its count can be short.", "Energies are from the valence-band top, and states are counted down to −12 eV, or −17 for K 3p. A shell may have gaps between its marks, so its centre is a mean and needn't be a level. Weight in a distant band can pull a mark far out, and the centre too.", "The shares of the highest filled and the lowest empty state are means over any states that are degenerate with them. Those within 0.3 eV can differ, since a flatter band nearby can outweigh that state.", "The rest of the states lies in shells that aren't named, such as most elements' outer s, or in no orbital, as between the atoms. Most metals' empty p shells aren't projected on, so their neighbours' counts and shares take in part of that weight.", "These states are calculated without spin–orbit coupling, which would split Pt 5d.", "The remaining notes are on the crystal's structure and ground state.", "The magnetic orders were compared without spin–orbit coupling, which is strong on Pt, and can change which is lowest.", "r²SCAN can choose the wrong magnetic order, or give one to a crystal that really has none."], "caution": "The crystal's structure or ground state is in some doubt; see the notes after the results.", "values": {"filled_shells": {"K 3p": {"electrons_per_atom": 6.0, "centre_eV": -9.78, "lower_mark_eV": -9.9, "upper_mark_eV": -9.7}, "Pt 5d": {"electrons_per_atom": 7.0, "centre_eV": -4.39, "lower_mark_eV": -6.8, "upper_mark_eV": -0.2}, "F 2p": {"electrons_per_atom": 5.5, "centre_eV": -2.54, "lower_mark_eV": -5.5, "upper_mark_eV": -0.5}}, "shares_within_0.3_eV_of_the_valence_band_top_percent": {"F 2p": 68, "Pt 5d": 31, "the rest": 1}, "shares_within_0.3_eV_of_the_conduction_band_bottom_percent": {"F 2p": 51, "Pt 5d": 47, "the rest": 2}, "shares_of_the_highest_filled_state_percent": {"F 2p": 64, "Pt 5d": 35, "the rest": 1}, "shares_of_the_lowest_empty_state_percent": {"F 2p": 51, "Pt 5d": 47, "the rest": 2}}, "structure": {"cell": {"a": 11.014, "b": 7.98, "c": 4.914, "beta": 114.12}, "sites": [["K", "4i", 0.3316, 0, 0.695], ["Pt", "2a", 0, 0, 0], ["F", "4i", 0.1046, 0, 0.78], ["F", "4i", 0.4296, 0, 0.2948], ["F", "8j", 0.1162, 0.1653, 0.2551]], "relaxed_in": "r²SCAN", "starting_structure": "a calculated one from the Alexandria database"}, "ground_state": {"method": "r²SCAN", "program": "our DFT code", "energy_above_hull_meV_per_atom": 37, "magnetic_order": "antiferromagnetic", "kind_of_order_is_decided_in_this_method": false}, "notes_on_the_results": {"notes": ["The highest energy at which K 3p holds most of the states is −9.60 eV, and the next band begins 2.65 eV above that.", "The remaining notes are on the crystal's structure and ground state.", "Started from a learned potential's guess instead, DFT relaxes the crystal into another form, with space group C2/m and 16.43 Å³ per atom, which is 4 meV per atom lower.", "Without a U, the gap in r²SCAN of a compound with moments on an open d shell can be several times too narrow.", "By the formula's charges, its Pt has four 5d electrons, and in an octahedron spin–orbit coupling usually leaves such an ion with no moment (J = 0). So the real crystal may well have no moments on Pt, and no order of them. In our tests K₂OsBr₆ and Ba₂YIrO₆ kept their moments even with the coupling, though both are really non-magnetic (Warzanowski et al., doi:10.1103/PhysRevB.108.125120, 2023; and Hammerath et al., arXiv:1707.06027, 2017)."]}, "run_times": {"this_property": ["Our DFT code, r²SCAN single point with density of states (22 atoms, 100 k-points, 567-point k-mesh for the density of states, spin-polarised): 4.5 min on 16 vCPUs (Intel Xeon)."]}}